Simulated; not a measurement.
{"formula": "Sb3O6TeCl", "space_group": "Cm", "property": "band gap", "method": {"name": "HSE06, without phonons or spin–orbit coupling, but for the values that name the coupling", "program": "dft", "known_error": "In our tests on 31 oxides and halides of Zn, Cd, Ga, In, Ge, Sn or Sb, HSE06's gap was nearly always narrower than the measured one, by 0.55 eV on average."}, "notes": ["HSE06's band edges were sought on its k-mesh, at points where the ground state's bands lie at or near their edges, and where its own levels pointed to a narrower gap. So a place that symmetry doesn't fix is usually taken from those bands, and is only rough.", "The change that spin–orbit coupling makes to the gap is from HSE06 made self-consistent with it.", "Coordinates of k are in the reciprocal axes of the conventional cell."], "structure": {"cell": {"a": 15.379, "b": 4.084, "c": 9.275, "beta": 122.29}, "sites": [["Sb", "2a", 0, 0, 0], ["Sb", "2a", -0.0011, 0, 0.3789], ["Sb", "2a", 0.3129, 0, 0.7228], ["O", "2a", 0.3757, 0, 0.5795], ["O", "2a", 0.4428, 0, 0.356], ["O", "2a", 0.4509, 0, 0.9373], ["O", "2a", 0.8545, 0, 0.3494], ["O", "2a", 0.8625, 0, 0.7777], ["O", "2a", 0.9368, 0, 0.1356], ["Te", "2a", 0.3137, 0, 0.3434], ["Cl", "2a", 0.6573, 0, 0.36]], "relaxed_in": "r²SCAN+rVV10", "starting_structure": "a calculated one from the Materials Project"}, "values": {"band_gap_eV": 3.8, "gap_type": "indirect", "valence_top_at": "Γ", "conduction_bottom_at": "near k = (1.08, 0.32, −0.12)", "least_direct_gap_eV": 4.01, "least_direct_gap_at": "Γ", "band_gap_with_spin_orbit_eV": 3.63, "least_direct_gap_with_spin_orbit_eV": 4.0}, "ground_state": {"method": "r²SCAN+rVV10", "program": "dft", "energy_above_hull_meV_per_atom": 78, "band_gap_eV": 3.12, "band_gap_with_spin_orbit_eV": 2.96, "magnetic_order": "none"}, "run_times": {"this_property": ["HSE06 single point with band energies, 2 runs (11 atoms, 24 k-points, bands at 2 k-points): 20 to 22 s each on 16 vCPUs (Intel Xeon).", "HSE06+SOC single point with band energies (11 atoms, 24 k-points, bands at 2 k-points): 4.2 min on 16 vCPUs (Intel Xeon).", "Together these used 79 vCPU-minutes."]}}